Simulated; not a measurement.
{"formula": "Cu3AuSn", "space_group": "P2_13", "property": "band gap", "method": {"name": "HSE06, without phonons or spin–orbit coupling", "program": "dft", "known_error": "In our tests HSE06 closed several narrow gaps, of up to 0.3 eV, and an optical one of 0.75 eV. A zero can also be false where the real crystal has a lower symmetry."}, "structure": {"cell": {"a": 6.791}, "sites": [["Cu", "12b", 0.1085, 0.119, 0.8536], ["Au", "4a", 0.5148, 0.5148, 0.5148], ["Sn", "4a", 0.2535, 0.2535, 0.2535]], "relaxed_in": "r²SCAN", "starting_structure": "a calculated one from the Materials Project"}, "values": {"band_gap_eV": 0.0, "band_gap_with_spin_orbit_eV": null}, "ground_state": {"method": "r²SCAN", "program": "dft", "energy_above_hull_meV_per_atom": 176, "band_gap_eV": 0.0, "band_gap_with_spin_orbit_eV": 0.0, "magnetic_order": "none"}, "notes_on_the_results": {"notes": ["HSE06 with spin–orbit coupling wasn't run, since so plain a metal would have no gap with it either."]}, "run_times": {"this_property": ["HSE06 single point with band energies (20 atoms, 54 k-points, bands at 9 k-points): 1.8 min on 16 vCPUs (AMD EPYC)."]}}